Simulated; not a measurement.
{"formula": "Nb3WIr4", "space_group": "Pmmm", "property": "relaxed structure and formation energy", "method": {"name": "r²SCAN", "program": "dft", "known_error": "On alloys and other crystals with few anions or none in our tests, it missed measured formation enthalpies by 0.05 eV per atom and volumes by 1.5% on average. Its competing phases and elements may have used any of our builds. Put on one zero, their energies agreed within 0.13 meV per atom in nine of ten, but about one magnetic run in fifty ended in another state."}, "notes": ["A learned potential took the relaxation's first steps, and DFT finished it. No distortion of lower symmetry was looked for, except any that an order of spins or orbitals brings, so the crystal may be unstable against one.", "The values with spin–orbit coupling rest on a further run, with no atom moved. All the others leave it out.", "The hull is built from a list of measured and predicted phases of these elements, in the same method. Most of those were relaxed by a learned potential and then loosely by DFT, which in a few left the potential's cell as it was.", "In our tests the cohesive energies of 22 transition metals missed by 0.4 eV per atom on average, and a compound carries its elements' errors in proportion.", "The states at the Fermi level are averaged over about 0.1 eV.", "A label such as Nb1 counts that element's sites, in the structure's order.", "The formation energy is relative to bcc Nb, bcc W and fcc Ir.", "Our list of phases has no other structure of this formula, so none was compared."], "values": {"formation_energy_eV_per_atom": -0.518, "energy_above_hull_meV_per_atom": 23, "cohesive_energy_eV_per_atom": 7.49, "band_gap_eV": 0.0, "states_at_fermi_level_per_eV_per_atom": 0.69, "unenhanced_sommerfeld_coefficient_mJ_per_K2_per_mol_of_atoms": 1.62, "density_g_per_cm3": 16.37, "volume_Å3_per_atom": 15.61, "magnetic_order": "none", "formation_energy_with_spin_orbit_eV_per_atom": -0.513, "band_gap_with_spin_orbit_eV": 0.0, "states_at_fermi_level_with_spin_orbit_per_eV_per_atom": 0.69, "dimensions_of_bonding": 3, "is_polar": false, "nearest_neighbours_Å": {"Nb–Ir": 2.74, "W–Ir": 2.77}, "neighbours": {"Nb1": "8 Ir (4 at 2.79 and 4 at 2.82 Å) and 4 Nb at 2.90 Å [cuboctahedron]", "Nb2": "8 Ir (2 at 2.74, 4 at 2.79 and 2 at 2.86 Å), 2 W at 2.78 Å and 2 Nb at 2.90 Å [cuboctahedron]", "W": "8 Ir (4 at 2.77 and 4 at 2.79 Å) and 4 Nb at 2.78 Å [cuboctahedron]", "Ir1": "8 Nb (4 at 2.79 and 4 at 2.86 Å) and 4 Ir at 2.86 Å [cuboctahedron]", "Ir2": "4 Nb at 2.74 Å, 4 W at 2.79 Å and 4 Ir at 2.81 Å [cuboctahedron]", "Ir3": "2 W at 2.77 Å, 6 Nb (4 at 2.79 and 2 at 2.82 Å) and 4 Ir (2 at 2.81 and 2 at 2.86 Å) [cuboctahedron]"}, "shortest_distances_of_other_pairs_Å": {"W–W": 3.88}, "lowest_mixture_of_other_formulas": [{"formula": "NbIr", "space_group": "Cmcm", "share_of_atoms": 0.625, "formation_energy_eV_per_atom": -0.59}, {"formula": "NbIr3", "space_group": "P6_3/mmc", "share_of_atoms": 0.25, "formation_energy_eV_per_atom": -0.687, "structure_is_by_analogy": true}, {"formula": "W", "share_of_atoms": 0.125}], "energy_above_that_mixture_meV_per_atom": 23}, "structure": {"cell": {"a": 3.884, "b": 3.999, "c": 8.042}, "sites": [["Nb", "1a", 0, 0, 0], ["Nb", "2r", 0, 0.5, 0.2605], ["W", "1c", 0, 0, 0.5], ["Ir", "1f", 0.5, 0.5, 0], ["Ir", "1h", 0.5, 0.5, 0.5], ["Ir", "2s", 0.5, 0, 0.2542]], "relaxed_in": "r²SCAN", "before_relaxation": {"source": "a calculated one from the Alexandria database", "space_group": "Pmmm", "cell": {"a": 3.927, "b": 4.014, "c": 8.072}, "sites": [["Nb", "1a", 0, 0, 0], ["Nb", "2r", 0, 0.5, 0.2591], ["W", "1c", 0, 0, 0.5], ["Ir", "1f", 0.5, 0.5, 0], ["Ir", "1h", 0.5, 0.5, 0.5], ["Ir", "2s", 0.5, 0, 0.2544]]}}, "notes_on_the_results": {"notes": ["The NbIr₃ in the mixture lies 9 meV per atom below a measured form, which is in space group Pm-3m (COD 1538111).", "No lower state came from starting with parallel or opposed spins."]}, "run_times": {"relaxation_and_ground_state": ["The learned potential PET-MAD, first guess at the structure, which DFT may not use (8 atoms): 13 s on 4 vCPUs (AMD EPYC).", "r²SCAN single point, 10 runs (8 atoms): from 9 s (294 k-points, light settings) to 20 s (280 k-points, spin-polarised, light settings) on 4 vCPUs (AMD EPYC), summing to 2.4 min.", "r²SCAN single point, 5 runs (16 atoms, spin-polarised, light settings): from 11 s (140 k-points) to 13 s (160 k-points) on 16 vCPUs (AMD EPYC), summing to 62 s.", "r²SCAN relaxation, 2 runs (8 atoms): 10 s (294 k-points, 5 steps) and 16 s (700 k-points, 4 steps) on 16 vCPUs (AMD EPYC).", "r²SCAN single point with band energies (8 atoms, 392 k-points, bands at 296 k-points): 9 s on 16 vCPUs (AMD EPYC).", "r²SCAN single point with density of states (8 atoms, 144 k-points, 1,152-point k-mesh for the density of states): 20 s on 4 vCPUs (AMD EPYC).", "r²SCAN+SOC single point with density of states (8 atoms, 144 k-points, 1,152-point k-mesh for the density of states): 25 s on 16 vCPUs (AMD EPYC).", "Together these used 44 vCPU-minutes."]}}